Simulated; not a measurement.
{"series": "On bare CuO(111), one Cu atom takes one hfac after another", "what_changes": "their number", "about": "These values are gathered from the members' own records, and the series may have further members that aren't given here. A pair of members is compared in the methods that have both. The methods disagree on it if two put it in opposite orders, each by more than any stated margin, and it's otherwise too close to tell if one is within that margin. Signs are counted likewise. A percentage is null where the mean size is within the margin. Agreement between methods doesn't show that they're right.", "quantities": [{"quantity": "the energy to take up the last ligand from its acid, in eV", "methods_and_checks": ["A model of a step in thermal atomic layer etching. Materials and reagents are varied systematically, so this pair needn't be a known or workable etch. Each value is the energy of its equation's right side less the left, so a large positive one is a very unfavourable step. What isn't in square brackets is a gas. Each gas is the one written molecule, though some would condense or form dimers, as those of Al and Ga do strongly. Plane-wave PAW DFT, with no zero-point terms. Learned potentials proposed the structures, r²SCAN+rVV10 converged them, and any other method is a single point on those. RPBE has no dispersion term, so can put a state that dispersion binds, as it does a large adsorbed molecule, far too high. This sort missed our check against whether acetylacetone etches oxide powders continuously, a little or not at all, which tests only an order. Over 9 cases, the energy of an atom's whole removal from one flat face in r²SCAN+rVV10 put 7 of 20 like pairs (35%) in the measured order, where the mark was 75% and chance gives 50%. So these energies alone don't tell which oxides an acid etches. No other acid was tested. Split afterwards, 4 of 6 pairs of one valence were right, but only 3 of the other 14. The likely reason is that these energies lack the entropy of the gas that is used up, and so favour a metal that takes more ligands. With two or more ligands on the atom, one search alone can miss a far lower form. "], "members": [{"member": "1", "note": "[surface] + Hhfac → [Cu with 1 hfac, 1 H]. hfac is hexafluoroacetylacetonate. RPBE and rev-vdW-DF2 are less sure here. Its own record lists a doubt.", "r²SCAN+rVV10": -2.42, "HSE06-D3(BJ)": -2.31, "rev-vdW-DF2": -1.44, "RPBE": -0.08}, {"member": "2", "note": "[Cu with 1 hfac, 1 H] + Hhfac → [Cu with 2 hfac, 2 H]. With 2 hfac, 1 of the surface's own O has changed site. That state's energy includes this, on which the methods can differ much. hfac is hexafluoroacetylacetonate. By a learned potential, the surface with 2 hfac on its Cu atom and 2 H on its O atoms is metastable by about 0.9 eV. RPBE and rev-vdW-DF2 are less sure here. Its own record lists a doubt.", "r²SCAN+rVV10": -1.36, "HSE06-D3(BJ)": -0.75, "rev-vdW-DF2": -0.85, "RPBE": 0.9}], "agreement": {"margin": 0.03, "all methods but RPBE": {"on_each_member's_sign": {"agree": 2, "disagree": 0}, "on_each_pair's_order": {"agree": 1, "disagree": 0}}, "all methods": {"on_each_member's_sign": {"agree": 1, "disagree": 1}, "on_each_pair's_order": {"agree": 1, "disagree": 0}}, "HSE06-D3(BJ) against r²SCAN+rVV10": {"on_each_member's_sign": {"agree": 2, "disagree": 0}, "on_each_pair's_order": {"agree": 1, "disagree": 0}, "mean_difference": 0.36, "mean_absolute_difference_as_percent_of_the_mean_size": 19.0, "mean_absolute_difference_in_changes_between_members_as_percent_of_their_mean_size": 47.2}, "rev-vdW-DF2 against r²SCAN+rVV10": {"on_each_member's_sign": {"agree": 2, "disagree": 0}, "on_each_pair's_order": {"agree": 1, "disagree": 0}, "mean_difference": 0.745, "mean_absolute_difference_as_percent_of_the_mean_size": 39.4, "mean_absolute_difference_in_changes_between_members_as_percent_of_their_mean_size": 44.3}, "RPBE against r²SCAN+rVV10": {"on_each_member's_sign": {"agree": 1, "disagree": 1}, "on_each_pair's_order": {"agree": 1, "disagree": 0}, "mean_difference": 2.3, "mean_absolute_difference_as_percent_of_the_mean_size": 121.7, "mean_absolute_difference_in_changes_between_members_as_percent_of_their_mean_size": 7.5}}}]}